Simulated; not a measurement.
{"formula": "Cs2HgS2", "space_group": "Pbam", "property": "spin–orbit splittings at the band edges", "method": {"name": "r²SCAN with spin–orbit coupling", "program": "dft", "known_error": "In our tests on 11 semiconductors with no atom heavier than tellurium, r²SCAN's split-off energies were typically 5% under the measured ones (in Carrier and Wei, arXiv:cond-mat/0403409), while its gaps are usually too narrow, and its spin splittings have had only one test against measurement (Sakano et al., arXiv:1205.3005)."}, "notes": ["The bands, and so the gap, were made self-consistent with spin–orbit coupling, with no atom moved.", "The crystal has an inversion, which with time reversal keeps every level twofold, so no band's spins are split.", "Coordinates of k are in the reciprocal axes of the conventional cell.", "The remaining notes are on the crystal's structure and ground state.", "The gap in r²SCAN+rVV10 is typically 20 to 30% too narrow, by our tests."], "values": {"r²SCAN_gap_without_the_coupling_eV": 2.65, "r²SCAN_gap_with_the_coupling_eV": 2.65, "valence_top_at": "near k = (0.5, 0, 0.04)", "conduction_bottom_at": "Γ", "valence_spin_splitting_meV": 0, "valence_spin_splitting_coefficient_α_eV_Å": 0, "conduction_spin_splitting_meV": 0, "conduction_spin_splitting_coefficient_α_eV_Å": 0}, "structure": {"cell": {"a": 7.926, "b": 10.108, "c": 4.529}, "sites": [["Cs", "4g", 0.1044, 0.3325, 0], ["Hg", "2b", 0, 0, 0.5], ["S", "4h", 0.2336, 0.5925, 0.5]], "relaxed_in": "r²SCAN+rVV10", "starting_structure": "a guess, made by putting other elements into another crystal's structure, and relaxing or resizing it with learned potentials"}, "ground_state": {"method": "r²SCAN+rVV10", "program": "dft", "energy_above_hull_meV_per_atom": 0, "magnetic_order": "none"}, "notes_on_the_results": {"notes": ["Without the coupling, neither edge is a threefold level that lies clear of the other bands, so no split-off energy is given."]}, "run_times": {"this_property": ["r²SCAN single point, 2 runs (10 atoms): 8 s (45 k-points) and 33 s (108 k-points) on 4 vCPUs (Intel Xeon).", "r²SCAN single point with band energies, 3 runs (10 atoms, 45 k-points): from 8 s (bands at 7 k-points) to 21 s (bands at 55 k-points) on 4 vCPUs (Intel Xeon), summing to 49 s.", "r²SCAN+SOC single point with band energies (10 atoms, 45 k-points, with a search for the band edges over many further k-points): 22 s on 16 vCPUs (Intel Xeon).", "Together these used 12 vCPU-minutes."]}}